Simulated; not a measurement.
{"formula": "BaLa3Ru", "space_group": "C2/m", "property": "electric field gradients and quadrupole couplings", "method": {"name": "r²SCAN", "program": "dft", "known_error": "In our tests on 74 crystals, 83 quadrupole couplings of various elements lay typically 10% from the measured ones, and within 25% four times in five, though small ones can be far off."}, "notes": ["The gradients are for atoms at rest. Vzz is the tensor's principal value of largest size. A coupling is the size of eQVzz/h, for the isotope's tabulated quadrupole moment Q (Stone, IAEA, INDC(NDS)-0833, 2021). A site's number counts its element's sites in the structure's order."], "caution": "Some of these results are doubtful; see the notes after them.", "structure": {"cell": {"a": 24.174, "b": 5.888, "c": 5.689, "beta": 103.65}, "sites": [["Ba", "4i", 0.0713, 0, 0.3182], ["La", "4i", 0.1942, 0, 0.9441], ["La", "4i", 0.3102, 0, 0.5586], ["La", "4i", 0.4304, 0, 0.1818], ["Ru", "4i", 0.3251, 0, 0.0706]], "relaxed_in": "r²SCAN", "starting_structure": "a calculated one from the Alexandria database"}, "values": {"sites": {"Ba": {"Vzz_1e21_V_per_m2": -2.58, "asymmetry": 0.02, "isotope": "137Ba", "quadrupole_coupling_size_MHz": 14.7, "highest_NQR_line_MHz": 7.36}, "La1": {"Vzz_1e21_V_per_m2": -6.15, "asymmetry": 0.69, "Vzz_axis": "along b (towards a neighbouring Ru)", "isotope": "139La", "quadrupole_coupling_size_MHz": 30.6, "highest_NQR_line_MHz": 6.24}, "La2": {"Vzz_1e21_V_per_m2": 3.18, "asymmetry": 0.73, "Vzz_axis": "at 82° to its shortest bond (to Ru)", "isotope": "139La", "quadrupole_coupling_size_MHz": 15.8, "highest_NQR_line_MHz": 3.2}, "La3": {"Vzz_1e21_V_per_m2": 6.78, "asymmetry": 0.1, "Vzz_axis": "towards a neighbouring Ru", "isotope": "139La", "quadrupole_coupling_size_MHz": 33.8, "highest_NQR_line_MHz": 7.23}, "Ru": {"Vzz_1e21_V_per_m2": 7.32, "asymmetry": 0.85, "isotope": "101Ru", "quadrupole_coupling_size_MHz": 81.5, "highest_NQR_line_MHz": 22.1}}}, "ground_state": {"method": "r²SCAN", "program": "dft", "energy_above_hull_meV_per_atom": 77, "magnetic_order": "none", "kind_of_order_is_decided_in_this_method": false}, "notes_on_the_results": {"notes": ["At Ba and Ru, a coarser mesh of k-points may change the gradient by up to a quarter, or by 0.04 × 10²¹ V/m² where it is small.", "Where the asymmetry is near 1, Vzz's sign and axis say little.", "The remaining notes are on the crystal's structure and ground state.", "The crystal's structure is within 0.1 Å of space group Imma."]}, "run_times": {"this_property": ["r²SCAN single point with electric field gradients, 2 runs (10 atoms): 34 s (504 k-points) and 61 s (1,024 k-points) on 16 vCPUs (Intel Xeon)."]}}